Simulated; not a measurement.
{"formula": "TbMn2Si2", "space_group": "I4/mmm", "property": "phonon-limited electrical resistivity", "method": {"name": "An attempt at harmonic phonons and their coupling to each spin's electrons by linear response in PBEsol, without spin–orbit coupling, and then at the Boltzmann equation with the spins held as they came out, whose result our own script scales to the converged plasma energies", "program": "our DFT code"}, "notes": ["Magnons and disorder of the spins are left out. They add to the resistivity and mix the two spins' currents, the more so the nearer the ordering temperature is, which isn't calculated here. The 4f electrons of Tb are held in the core, so their moments neither scatter the carriers here nor count in telling which spin is the majority.", "These numbers are for spins that are held in order, which can itself make directions differ. If the real crystal orders only below 300 K, or not at all, then at 300 K its current isn't polarised, and any disordered moments may scatter more than the phonons do.", "It's in PBEsol since we don't run r²SCAN's linear response on magnets.", "The remaining notes are on the crystal's structure and ground state.", "Tb is calculated as trivalent, with its 4f electrons held in the core, so their moment and levels are left out. Its PAW file is pslibrary's, regenerated with an added f projector that was set by agreement with VASP.", "r²SCAN can give a metal moments that are too large, or that the real one lacks, and can choose the wrong order.", "r²SCAN's large moments on Mn made several metals' volumes over 5% too large in our tests."], "caution": "Some of these results are doubtful; see the notes after them.", "values": {"resistivity_300K_microohm_cm": null}, "structure": {"cell": {"a": 3.967, "c": 10.567}, "sites": [["Tb", "2a", 0, 0, 0], ["Mn", "4d", 0, 0.5, 0.25], ["Si", "4e", 0, 0, 0.3862]], "relaxed_in": "r²SCAN", "starting_structure": "a calculated one from the Materials Project"}, "ground_state": {"method": "r²SCAN", "program": "our DFT code", "energy_above_hull_meV_per_atom": 0, "magnetic_order_without_4f_moments": "antiferromagnetic"}, "notes_on_the_results": {"notes": ["No value is given. PBEsol loses or turns 44% of its moments, so the response would be of another state than the ground state's. Either state may be the real one.", "The run's numbers follow all the same. They may be far off.", "Our DFT code relaxed the crystal again in PBEsol, starting from the ground state's magnetic order, where its volume is 8.4% smaller. The moments within its atoms' spheres are 44% below the ground state's. Linear response gave its harmonic phonons and their coupling to each spin's electrons, on a mesh that stands for a supercell 11 Å wide.", "With the spins held as they came out, the Boltzmann equation gives a perfect crystal 74.9 μΩ cm from phonons at 300 K, as the inverse of its mean conductivity. Its principal values are 50.8, 92.4 and 105. The mean free path, weighted by the current, is 3.17 nm.", "Carriers, in PBEsol: those of each spin have a plasma energy of 1.70 eV and 0.34 states per eV per atom, with λ = 0.39 and λ_tr = 0.39. λ_tr counts each collision by how much it turns the current.", "The two spins conduct alike along every direction, so the current isn't polarised.", "By Drude's formula, the resistivity is scaled from the plasma energies on the Fermi surface's mesh to the converged ones. On half as many points along each axis of that mesh, it differs by up to 5%. For any spin that carries much of the current, the full mesh's density of states is within 3% of the converged one. The phonons' own mesh wasn't refined. The phonons were calculated directly at none of the wavevectors that would double the magnetic cell, so an instability there could be missed.", "The remaining notes are on the crystal's structure and ground state.", "In its magnetic order, a distortion strains the crystal by up to 0.4% and shifts atoms by up to 0.01 Å, which is averaged out in the structure that is given."], "on_the_method": {"known_error": "It leaves out magnons and disorder of the spins, and in our tests it gave 0.24 to 0.79 times the measured resistivities of seven magnets that are ordered at 300 K, and Fe's current a polarisation of 21%, against 77% measured in a film (arXiv:2412.20531), but no crystal in those tests has 4f moments. Those runs had passed the checks that this one failed."}}, "run_times": {"this_property": ["Our DFT code, PBEsol single point (10 atoms, 60 k-points, spin-polarised): 14 s on 4 vCPUs (Intel Xeon).", "Our DFT code, PBEsol single point (10 atoms, 750 k-points, spin-polarised): 41 s on 16 vCPUs (Intel Xeon).", "Our DFT code, PBEsol relaxation (10 atoms, 240 k-points, spin-polarised, 8 steps): 60 s on 16 vCPUs (Intel Xeon).", "Our DFT code, PBEsol DFPT electron–phonon coupling with its ground state and Boltzmann resistivity (10 atoms, 405 k-points, 15-point q-mesh, 7,680-point fine k- and q-mesh, spin-polarised): 2.0 h on 60 vCPUs (Intel Xeon).", "Together these used 118 vCPU-hours."]}}